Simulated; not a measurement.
{"material": "amorphous Zr₀.₉Nb₀.₁O₁.₄₉N₀.₃₇ on SiGe", "family": "amorphous insulators on silicon, germanium and other cubic channels", "design": {"channel": "SiGe", "host": "Zr", "guest": "Nb", "share": 0.1, "nitrogen": 0.2}, "what": "one periodic stack of amorphous Zr₀.₉Nb₀.₁O₁.₄₉N₀.₃₇ and SiGe(001), with two interfaces", "formula": "Nb4Zr37Ge44N18O73Si44", "method": "A stack is periodic, with two abrupt interfaces on SiGe(001), and has no native oxide, interlayer, hydrogen or fixed charge. The insulator has just enough extra anions to take the electrons of the faces' cut bonds. The channel is an unstrained, ordered cell of eight atoms, and not a random alloy. The insulator was melted and quenched between the faces by the learned potential PET-MAD, with every mass set to 25 u, under restraints that keep the channel whole, its back bonds free of anions, the anions apart and the film unpolarised. Then r²SCAN relaxed it for up to about eight steps at one k-point, with the channel's inner planes held, and lined up the two sides by the potentials at their atoms. The insulator's edges are medians over 6 cells of the glass alone, which PET-MAD quenched and r²SCAN relaxed. They are from PBE0 with 1/ε∞ of exact exchange, in one snapshot of PET-MAD's zero-point and 300 K vibrations. The channel's edges are HSE06's at r²SCAN's lattice, with the valence edge raised as spin–orbit coupling raises r²SCAN's. The code is our DFT code, but for the channel's lattice and spin–orbit shift and the glass's ε∞, which are VASP's.", "check_against_measurements": {"summary": "This method failed its check, against internal photoemission from one group on 12 channels and photoemission from seven groups on silicon. Between channels, a change in the insulator's conduction edge over the channel's valence edge was 0.68 eV off (root mean square), where 0.5 was allowed and predicting no change gives 0.70. A change of insulator was 0.69 eV off for electrons, against 0.64, and 0.87 for holes, against 0.92. Without silica, both were about twice as far off as predicting no change. Against internal photoemission, the conduction edges of insulators other than silica lay 0.5 eV too low on silicon, on average, and 0.5 eV too high on germanium. Barriers for holes were 0.7 eV too high on average, and Al₂O₃'s and HfO₂'s on silicon 0.9 to 2.3 eV too high. Nine of the alloy channels weren't compared, SiGe among them. The channel's gap, which the barrier for electrons subtracts, is unchecked, as are the density, the permittivity and the bonds.", "properties": {}}, "caveats": ["The potential feels no long-range field, and it sets where the ions near the interface end up, and so the interface's dipole. Melting eight pairs again in r²SCAN moved their mean barriers by up to 0.7 eV, and the standard errors leave that out.", "A stack has a gap if r²SCAN gives it over 0.3 eV at its one k-point. The others are averaged in, and the mean is unsound if they are the majority.", "By our own rule, a cell is partly crystallised if its cations' strongest Bragg peak is over half a perfect crystal's. Glassy ones have 0.15 to 0.4 of it, and some lie between.", "The hybrid's gaps of these glasses can miss those of real films by about 2 eV either way. Silica's is 9.9 eV against a measured 8.9 (Afanas'ev and Stesmans, 2000)."], "this_stack": {"electron_barrier_ev": 0.769, "hole_barrier_ev": 2.296, "r2scan_gap_at_one_k_point_ev": 0.529}, "mean_of_all_stacks": {"electron_barrier_ev": 0.76, "hole_barrier_ev": 2.308, "percent_with_a_gap": 100.0}, "partly_crystallised": false, "strongest_bragg_peak_of_the_cations": 0.246, "mean_atom_of_the_channel_faces": {"bonds_to_insulator_anions": 2.0, "bonds_to_insulator_cations": 0.062, "bonds_along_the_face": 0.0, "share_with_under_four_bonds": 0.062}, "largest_force_left_ev_angstrom": 0.068, "quench_ps": 13.8, "structure_from_learned_potential": {"lattice_angstrom": [[11.106, 0.0, 0.0], [0.0, 11.106, 0.0], [0.0, 0.0, 30.083]], "sites_fractional": [["Si", 0.0102, 0.0016, 0.4682], ["Ge", 0.2059, 0.2205, 0.4622], ["Si", 0.9912, 0.4759, 0.4546], ["Ge", 0.2628, 0.7661, 0.4604], ["Si", 0.4889, 0.9783, 0.4613], ["Ge", 0.7878, 0.2749, 0.4656], ["Si", 0.523, 0.5113, 0.4635], ["Ge", 0.7306, 0.7228, 0.4599], ["Si", 0.1183, 0.3636, 0.4098], ["Ge", 0.3775, 0.1256, 0.4198], ["Si", 0.1158, 0.8757, 0.4169], ["Ge", 0.384, 0.6202, 0.4168], ["Si", 0.6297, 0.3723, 0.4184], ["Ge", 0.8794, 0.1169, 0.4192], ["Si", 0.6204, 0.8701, 0.4148], ["Ge", 0.8812, 0.6215, 0.4141], ["Si", 0.9956, 0.2394, 0.3679], ["Ge", 0.2464, 0.0022, 0.3712], ["Si", 0.0031, 0.7497, 0.3695], ["Ge", 0.2488, 0.4987, 0.3702], ["Si", 0.5039, 0.2495, 0.372], ["Ge", 0.7472, 0.9998, 0.3712], ["Si", 0.5008, 0.7471, 0.3688], ["Ge", 0.7453, 0.4991, 0.3694], ["Si", 0.1223, 0.125, 0.323], ["Ge", 0.3778, 0.375, 0.323], ["Si", 0.1223, 0.625, 0.323], ["Ge", 0.3778, 0.875, 0.323], ["Si", 0.6223, 0.125, 0.323], ["Ge", 0.8778, 0.375, 0.323], ["Si", 0.6223, 0.625, 0.323], ["Ge", 0.8778, 0.875, 0.323], ["Si", 0.0027, 0.0, 0.2769], ["Ge", 0.2472, 0.25, 0.2769], ["Si", 0.0027, 0.5, 0.2769], ["Ge", 0.2472, 0.75, 0.2769], ["Si", 0.5027, 0.0, 0.2769], ["Ge", 0.7472, 0.25, 0.2769], ["Si", 0.5027, 0.5, 0.2769], ["Ge", 0.7472, 0.75, 0.2769], ["Si", 0.1223, 0.375, 0.2307], ["Ge", 0.3778, 0.125, 0.2307], ["Si", 0.1223, 0.875, 0.2307], ["Ge", 0.3778, 0.625, 0.2307], ["Si", 0.6223, 0.375, 0.2307], ["Ge", 0.8778, 0.125, 0.2307], ["Si", 0.6223, 0.875, 0.2307], ["Ge", 0.8778, 0.625, 0.2307], ["Si", 0.0027, 0.25, 0.1846], ["Ge", 0.2472, 0.0, 0.1846], ["Si", 0.0027, 0.75, 0.1846], ["Ge", 0.2472, 0.5, 0.1846], ["Si", 0.5027, 0.25, 0.1846], ["Ge", 0.7472, 0.0, 0.1846], ["Si", 0.5027, 0.75, 0.1846], ["Ge", 0.7472, 0.5, 0.1846], ["Si", 0.1223, 0.125, 0.1384], ["Ge", 0.3778, 0.375, 0.1384], ["Si", 0.1223, 0.625, 0.1384], ["Ge", 0.3778, 0.875, 0.1384], ["Si", 0.6223, 0.125, 0.1384], ["Ge", 0.8778, 0.375, 0.1384], ["Si", 0.6223, 0.625, 0.1384], ["Ge", 0.8778, 0.875, 0.1384], ["Si", 0.0049, 0.9985, 0.0948], ["Ge", 0.2538, 0.2497, 0.0899], ["Si", 0.0043, 0.5088, 0.0913], ["Ge", 0.2506, 0.749, 0.0893], ["Si", 0.4997, 0.0071, 0.0875], ["Ge", 0.7416, 0.2499, 0.0933], ["Si", 0.5058, 0.5007, 0.0921], ["Ge", 0.7429, 0.7488, 0.0891], ["Si", 0.1441, 0.3991, 0.0483], ["Ge", 0.3778, 0.135, 0.0346], ["Si", 0.1221, 0.8871, 0.0454], ["Ge", 0.4104, 0.6478, 0.045], ["Si", 0.6224, 0.3722, 0.0447], ["Ge", 0.8801, 0.1267, 0.0527], ["Si", 0.623, 0.8817, 0.0416], ["Ge", 0.8838, 0.634, 0.0414], ["Si", 0.0111, 0.2629, 0.0182], ["Ge", 0.1956, 0.0437, 0.9911], ["Si", 0.9841, 0.7902, 0.9975], ["Ge", 0.3017, 0.5022, 0.9963], ["Si", 0.4894, 0.2895, 0.9886], ["Ge", 0.7849, 0.995, 0.9986], ["Si", 0.5131, 0.8353, 0.9764], ["Ge", 0.7908, 0.4581, 0.0009], ["O", 0.7433, 0.006, 0.888], ["N", 0.3916, 0.3893, 0.9661], ["O", 0.7946, 0.8189, 0.7814], ["N", 0.6204, 0.2285, 0.8563], ["N", 0.2953, 0.7415, 0.6027], ["O", 0.9569, 0.9521, 0.517], ["O", 0.9178, 0.671, 0.6917], ["Zr", 0.0872, 0.0976, 0.5588], ["Zr", 0.0146, 0.9328, 0.9106], ["N", 0.4603, 0.2357, 0.5723], ["Zr", 0.6449, 0.6125, 0.9083], ["O", 0.4248, 0.1056, 0.8768], ["Nb", 0.6109, 0.9439, 0.6395], ["O", 0.5321, 0.5446, 0.6821], ["O", 0.0421, 0.7872, 0.7643], ["N", 0.9103, 0.373, 0.4842], ["Zr", 0.2801, 0.4633, 0.7653], ["O", 0.5286, 0.828, 0.7542], ["O", 0.8435, 0.2173, 0.9149], ["Zr", 0.1379, 0.8298, 0.6067], ["Zr", 0.4581, 0.796, 0.8212], ["Zr", 0.176, 0.3497, 0.6549], ["Zr", 0.3718, 0.8397, 0.5523], ["Zr", 0.9001, 0.586, 0.6346], ["O", 0.3991, 0.3819, 0.8273], ["O", 0.7885, 0.0479, 0.7939], ["O", 0.9176, 0.9825, 0.7111], ["O", 0.1823, 0.1678, 0.6136], ["O", 0.2358, 0.9692, 0.5721], ["O", 0.4201, 0.4828, 0.6033], ["O", 0.8657, 0.3034, 0.8386], ["O", 0.7703, 0.4531, 0.6555], ["N", 0.441, 0.6043, 0.7785], ["O", 0.1886, 0.4145, 0.5871], ["Zr", 0.9693, 0.6271, 0.8922], ["Zr", 0.6518, 0.9732, 0.7602], ["Nb", 0.4568, 0.1876, 0.7089], ["Zr", 0.2526, 0.7718, 0.9298], ["Zr", 0.1641, 0.1735, 0.7657], ["O", 0.1913, 0.6229, 0.7561], ["O", 0.5303, 0.9525, 0.9451], ["O", 0.0795, 0.5316, 0.4934], ["O", 0.7681, 0.6948, 0.5977], ["N", 0.2006, 0.9644, 0.9335], ["N", 0.7219, 0.9677, 0.591], ["Zr", 0.865, 0.3114, 0.619], ["Zr", 0.158, 0.6929, 0.8194], ["N", 0.9797, 0.6093, 0.8234], ["Zr", 0.2071, 0.8065, 0.7293], ["N", 0.932, 0.9205, 0.8478], ["N", 0.2102, 0.2926, 0.8996], ["O", 0.9187, 0.3522, 0.9868], ["O", 0.2574, 0.5755, 0.9409], ["Zr", 0.2347, 0.1194, 0.8834], ["Zr", 0.879, 0.6615, 0.7559], ["Nb", 0.6585, 0.6305, 0.5528], ["O", 0.3902, 0.8752, 0.4789], ["O", 0.0079, 0.1321, 0.7953], ["N", 0.5322, 0.1144, 0.7597], ["O", 0.9194, 0.1767, 0.6533], ["O", 0.5884, 0.3057, 0.6914], ["N", 0.1156, 0.0994, 0.4878], ["O", 0.5128, 0.7106, 0.5662], ["O", 0.5029, 0.5031, 0.8901], ["Zr", 0.0266, 0.2733, 0.9236], ["O", 0.1042, 0.7692, 0.8795], ["Zr", 0.3207, 0.4415, 0.8951], ["O", 0.6356, 0.4859, 0.5767], ["O", 0.5473, 0.0254, 0.5067], ["O", 0.8065, 0.7136, 0.8951], ["Zr", 0.4663, 0.2073, 0.8168], ["O", 0.7204, 0.4971, 0.8545], ["Zr", 0.43, 0.6524, 0.6314], ["O", 0.7337, 0.4786, 0.9443], ["Zr", 0.9601, 0.9563, 0.7746], ["Zr", 0.6995, 0.4476, 0.7217], ["Zr", 0.3616, 0.1085, 0.6178], ["O", 0.5538, 0.7833, 0.6504], ["O", 0.1397, 0.9957, 0.7434], ["O", 0.055, 0.7263, 0.955], ["O", 0.2111, 0.2961, 0.5162], ["O", 0.2848, 0.8228, 0.7906], ["O", 0.1261, 0.2106, 0.6998], ["Zr", 0.0418, 0.4087, 0.5418], ["Zr", 0.5509, 0.3554, 0.6265], ["O", 0.7753, 0.765, 0.5169], ["O", 0.5812, 0.2321, 0.9507], ["O", 0.1306, 0.3623, 0.7833], ["O", 0.6044, 0.3869, 0.7747], ["O", 0.2357, 0.5473, 0.8443], ["O", 0.907, 0.4744, 0.5772], ["Zr", 0.8587, 0.8577, 0.5686], ["O", 0.3773, 0.2813, 0.6519], ["N", 0.6315, 0.6053, 0.4863], ["O", 0.3495, 0.0677, 0.6862], ["O", 0.0109, 0.4283, 0.6505], ["O", 0.9784, 0.243, 0.5664], ["O", 0.7201, 0.206, 0.5128], ["O", 0.6962, 0.2579, 0.6019], ["O", 0.4663, 0.9671, 0.5912], ["O", 0.5794, 0.721, 0.9529], ["Zr", 0.7316, 0.3403, 0.8892], ["O", 0.5835, 0.9264, 0.829], ["O", 0.6856, 0.6264, 0.7411], ["O", 0.4375, 0.4529, 0.5017], ["N", 0.0875, 0.1755, 0.9802], ["O", 0.3692, 0.8068, 0.9786], ["O", 0.2328, 0.754, 0.5176], ["O", 0.3502, 0.2723, 0.7498], ["Zr", 0.7586, 0.8526, 0.8492], ["O", 0.2536, 0.4508, 0.7003], ["Zr", 0.5858, 0.0902, 0.9071], ["Zr", 0.5536, 0.4991, 0.8213], ["Zr", 0.8718, 0.1181, 0.852], ["O", 0.3546, 0.7736, 0.8763], ["O", 0.5452, 0.1058, 0.6479], ["Zr", 0.6205, 0.1274, 0.5572], ["Zr", 0.9652, 0.4249, 0.8065], ["O", 0.9846, 0.4546, 0.9012], ["O", 0.5979, 0.6939, 0.846], ["O", 0.1419, 0.8778, 0.6694], ["O", 0.9899, 0.731, 0.5961], ["O", 0.0037, 0.977, 0.6026], ["N", 0.0405, 0.1095, 0.8877], ["O", 0.6845, 0.9546, 0.6951], ["Nb", 0.5109, 0.672, 0.7271], ["Zr", 0.351, 0.3765, 0.5524], ["N", 0.9052, 0.9038, 0.9709], ["Zr", 0.0389, 0.0552, 0.6743], ["O", 0.3573, 0.7186, 0.6968], ["N", 0.8654, 0.4705, 0.7543], ["O", 0.2758, 0.1338, 0.817]]}, "structure_after_r2scan": {"lattice_angstrom": [[11.106, 0.0, 0.0], [0.0, 11.106, 0.0], [0.0, 0.0, 30.083]], "sites_fractional": [["Si", 0.0102, 0.0028, 0.4673], ["Ge", 0.2043, 0.2224, 0.4619], ["Si", 0.9873, 0.4749, 0.4546], ["Ge", 0.2577, 0.7645, 0.4617], ["Si", 0.4851, 0.9775, 0.4619], ["Ge", 0.7849, 0.2757, 0.4647], ["Si", 0.5213, 0.5123, 0.4636], ["Ge", 0.728, 0.7249, 0.4597], ["Si", 0.1163, 0.3649, 0.4099], ["Ge", 0.3771, 0.1285, 0.4209], ["Si", 0.1145, 0.8733, 0.4174], ["Ge", 0.38, 0.6209, 0.418], ["Si", 0.6287, 0.3737, 0.4188], ["Ge", 0.8776, 0.1181, 0.4195], ["Si", 0.6195, 0.8723, 0.4154], ["Ge", 0.8793, 0.6237, 0.4148], ["Si", 0.9952, 0.2396, 0.3677], ["Ge", 0.2463, 0.0015, 0.3716], ["Si", 0.0019, 0.7493, 0.3691], ["Ge", 0.2484, 0.4978, 0.3699], ["Si", 0.5038, 0.2503, 0.3718], ["Ge", 0.7473, 0.9995, 0.3705], ["Si", 0.4989, 0.7472, 0.3692], ["Ge", 0.745, 0.4993, 0.3693], ["Si", 0.1223, 0.125, 0.323], ["Ge", 0.3778, 0.375, 0.323], ["Si", 0.1223, 0.625, 0.323], ["Ge", 0.3778, 0.875, 0.323], ["Si", 0.6223, 0.125, 0.323], ["Ge", 0.8778, 0.375, 0.323], ["Si", 0.6223, 0.625, 0.323], ["Ge", 0.8778, 0.875, 0.323], ["Si", 0.0027, 0.0, 0.2769], ["Ge", 0.2472, 0.25, 0.2769], ["Si", 0.0027, 0.5, 0.2769], ["Ge", 0.2472, 0.75, 0.2769], ["Si", 0.5027, 0.0, 0.2769], ["Ge", 0.7472, 0.25, 0.2769], ["Si", 0.5027, 0.5, 0.2769], ["Ge", 0.7472, 0.75, 0.2769], ["Si", 0.1223, 0.375, 0.2307], ["Ge", 0.3778, 0.125, 0.2307], ["Si", 0.1223, 0.875, 0.2307], ["Ge", 0.3778, 0.625, 0.2307], ["Si", 0.6223, 0.375, 0.2307], ["Ge", 0.8778, 0.125, 0.2307], ["Si", 0.6223, 0.875, 0.2307], ["Ge", 0.8778, 0.625, 0.2307], ["Si", 0.0027, 0.25, 0.1846], ["Ge", 0.2472, 0.0, 0.1846], ["Si", 0.0027, 0.75, 0.1846], ["Ge", 0.2472, 0.5, 0.1846], ["Si", 0.5027, 0.25, 0.1846], ["Ge", 0.7472, 0.0, 0.1846], ["Si", 0.5027, 0.75, 0.1846], ["Ge", 0.7472, 0.5, 0.1846], ["Si", 0.1223, 0.125, 0.1384], ["Ge", 0.3778, 0.375, 0.1384], ["Si", 0.1223, 0.625, 0.1384], ["Ge", 0.3778, 0.875, 0.1384], ["Si", 0.6223, 0.125, 0.1384], ["Ge", 0.8778, 0.375, 0.1384], ["Si", 0.6223, 0.625, 0.1384], ["Ge", 0.8778, 0.875, 0.1384], ["Si", 0.0031, 0.9986, 0.0944], ["Ge", 0.2523, 0.2494, 0.0907], ["Si", 0.0053, 0.5069, 0.0916], ["Ge", 0.251, 0.7485, 0.0901], ["Si", 0.4969, 0.006, 0.0885], ["Ge", 0.7416, 0.2499, 0.0939], ["Si", 0.5053, 0.501, 0.0921], ["Ge", 0.7455, 0.745, 0.089], ["Si", 0.1438, 0.3973, 0.0484], ["Ge", 0.3754, 0.1335, 0.0355], ["Si", 0.1219, 0.8839, 0.0461], ["Ge", 0.4111, 0.65, 0.0457], ["Si", 0.6223, 0.3709, 0.0449], ["Ge", 0.8796, 0.1303, 0.052], ["Si", 0.6089, 0.8689, 0.0441], ["Ge", 0.8845, 0.6284, 0.0403], ["Si", 0.0131, 0.2611, 0.0175], ["Ge", 0.1938, 0.0394, 0.9915], ["Si", 0.9873, 0.7851, 0.9986], ["Ge", 0.3042, 0.4997, 0.9978], ["Si", 0.4874, 0.2856, 0.9914], ["Ge", 0.7856, 0.9772, 0.0047], ["Si", 0.5179, 0.8341, 0.9757], ["Ge", 0.7916, 0.453, 0.0001], ["O", 0.7434, 0.0087, 0.8866], ["N", 0.3931, 0.387, 0.9674], ["O", 0.7959, 0.819, 0.7823], ["N", 0.611, 0.24, 0.8586], ["N", 0.303, 0.7533, 0.6025], ["O", 0.9569, 0.9548, 0.5164], ["O", 0.9246, 0.6685, 0.6921], ["Zr", 0.0884, 0.1005, 0.5576], ["Zr", 0.0126, 0.9298, 0.9115], ["N", 0.4584, 0.2374, 0.5734], ["Zr", 0.646, 0.6118, 0.9087], ["O", 0.4248, 0.0985, 0.876], ["Nb", 0.6105, 0.9453, 0.6404], ["O", 0.5301, 0.5443, 0.6817], ["O", 0.0443, 0.787, 0.7652], ["N", 0.9062, 0.3736, 0.4847], ["Zr", 0.2765, 0.4611, 0.7662], ["O", 0.531, 0.8279, 0.7534], ["O", 0.8449, 0.217, 0.9124], ["Zr", 0.1413, 0.8317, 0.6034], ["Zr", 0.4588, 0.7958, 0.819], ["Zr", 0.1725, 0.3492, 0.655], ["Zr", 0.3792, 0.8517, 0.5503], ["Zr", 0.8995, 0.5893, 0.6342], ["O", 0.3969, 0.3842, 0.8274], ["O", 0.7919, 0.0489, 0.7928], ["O", 0.9188, 0.9802, 0.7109], ["O", 0.1817, 0.1708, 0.6138], ["O", 0.2404, 0.9771, 0.5707], ["O", 0.4164, 0.4853, 0.6034], ["O", 0.859, 0.2978, 0.8334], ["O", 0.77, 0.454, 0.6558], ["N", 0.4411, 0.6098, 0.7795], ["O", 0.1858, 0.4175, 0.5874], ["Zr", 0.9667, 0.623, 0.8881], ["Zr", 0.6524, 0.9756, 0.7605], ["Nb", 0.4587, 0.1902, 0.7089], ["Zr", 0.2486, 0.7649, 0.9289], ["Zr", 0.1667, 0.1696, 0.7644], ["O", 0.1936, 0.6231, 0.7581], ["O", 0.5456, 0.9504, 0.9452], ["O", 0.0755, 0.5314, 0.4934], ["O", 0.7684, 0.6994, 0.5977], ["N", 0.1981, 0.9601, 0.9332], ["N", 0.7215, 0.9693, 0.5916], ["Zr", 0.8638, 0.3121, 0.6192], ["Zr", 0.1739, 0.6972, 0.8211], ["N", 0.9795, 0.6108, 0.8218], ["Zr", 0.2038, 0.8059, 0.7278], ["N", 0.9329, 0.9199, 0.8485], ["N", 0.2124, 0.289, 0.9004], ["O", 0.9219, 0.3499, 0.9853], ["O", 0.257, 0.572, 0.9418], ["Zr", 0.2355, 0.1153, 0.884], ["Zr", 0.8816, 0.6611, 0.7563], ["Nb", 0.6595, 0.6344, 0.5523], ["O", 0.3859, 0.8723, 0.477], ["O", 0.0136, 0.1262, 0.7959], ["N", 0.532, 0.1165, 0.7603], ["O", 0.9174, 0.1762, 0.6531], ["O", 0.5889, 0.3081, 0.6913], ["N", 0.115, 0.1008, 0.4872], ["O", 0.5155, 0.7184, 0.5657], ["O", 0.5031, 0.5043, 0.8908], ["Zr", 0.0286, 0.2711, 0.923], ["O", 0.0982, 0.765, 0.8794], ["Zr", 0.3223, 0.4396, 0.8963], ["O", 0.6324, 0.4927, 0.5784], ["O", 0.5312, 0.0133, 0.5114], ["O", 0.8078, 0.7136, 0.8949], ["Zr", 0.4604, 0.208, 0.8164], ["O", 0.721, 0.5025, 0.8529], ["Zr", 0.4326, 0.6572, 0.6298], ["O", 0.7376, 0.4752, 0.943], ["Zr", 0.9625, 0.9547, 0.7744], ["Zr", 0.7016, 0.4484, 0.7223], ["Zr", 0.3603, 0.1112, 0.619], ["O", 0.5559, 0.7836, 0.6529], ["O", 0.1407, 0.9934, 0.7419], ["O", 0.0605, 0.7274, 0.9558], ["O", 0.2089, 0.296, 0.5168], ["O", 0.2878, 0.8271, 0.7878], ["O", 0.1223, 0.2096, 0.6993], ["Zr", 0.0402, 0.4091, 0.5415], ["Zr", 0.5496, 0.3611, 0.6271], ["O", 0.775, 0.7676, 0.5165], ["O", 0.5756, 0.2184, 0.9553], ["O", 0.1295, 0.3576, 0.7837], ["O", 0.6023, 0.3896, 0.7746], ["O", 0.229, 0.5414, 0.846], ["O", 0.9067, 0.4756, 0.578], ["Zr", 0.8593, 0.8598, 0.5679], ["O", 0.3772, 0.2843, 0.6531], ["N", 0.6288, 0.6079, 0.4863], ["O", 0.3477, 0.0722, 0.6873], ["O", 0.0087, 0.4271, 0.6509], ["O", 0.977, 0.2437, 0.5666], ["O", 0.7117, 0.2013, 0.5108], ["O", 0.6936, 0.2603, 0.6016], ["O", 0.4664, 0.9683, 0.5953], ["O", 0.5882, 0.718, 0.955], ["Zr", 0.7394, 0.344, 0.8858], ["O", 0.5857, 0.9263, 0.8277], ["O", 0.6868, 0.6269, 0.7401], ["O", 0.4378, 0.452, 0.5022], ["N", 0.0867, 0.1706, 0.9799], ["O", 0.3742, 0.8061, 0.973], ["O", 0.2324, 0.7605, 0.5198], ["O", 0.3509, 0.2724, 0.7511], ["Zr", 0.758, 0.8515, 0.8493], ["O", 0.2475, 0.4485, 0.7017], ["Zr", 0.5847, 0.0942, 0.9063], ["Zr", 0.5516, 0.4999, 0.8217], ["Zr", 0.8742, 0.1164, 0.8509], ["O", 0.3346, 0.7618, 0.8696], ["O", 0.5445, 0.1076, 0.6501], ["Zr", 0.6183, 0.1296, 0.5577], ["Zr", 0.9671, 0.4237, 0.8075], ["O", 0.9759, 0.4446, 0.8932], ["O", 0.5947, 0.6974, 0.8484], ["O", 0.142, 0.8757, 0.6671], ["O", 0.9908, 0.7326, 0.5962], ["O", 0.0059, 0.9786, 0.6013], ["N", 0.0419, 0.108, 0.8879], ["O", 0.6848, 0.9574, 0.6956], ["Nb", 0.5101, 0.6719, 0.7262], ["Zr", 0.3484, 0.3785, 0.5527], ["N", 0.9032, 0.8978, 0.9731], ["Zr", 0.0373, 0.0534, 0.6733], ["O", 0.3561, 0.7167, 0.6968], ["N", 0.8664, 0.4712, 0.755], ["O", 0.2748, 0.1338, 0.8174]]}, "definitions": "The barrier for holes is the channel's valence edge less the insulator's, and that for electrons is the insulator's conduction edge less the channel's. By our own rule, the glass's valence edge passes over one filled level for every 20 anions, which in oxides usually puts it 0.2 to 0.7 eV under the highest, and with nitrogen can put it further. Its conduction edge passes over up to as many empty levels that are spread over fewer than ten atoms.", "run_times": ["r²SCAN and HSE06 on the channel's crystal in our DFT code (8 atoms): 40 s on 16 vCPUs (AMD EPYC).", "melt, quench and vibrations of the glass with PET-MAD, 6 runs (106 atoms): 1,723 to 1,831 s each on 4 vCPUs (Intel Xeon).", "r²SCAN relaxation of the glass in our DFT code, 6 runs (106 atoms): 242 to 762 s each on 16 vCPUs (AMD EPYC, Intel Xeon).", "levels of the glass in our DFT code, once with HSE06 and twice with dielectric-dependent PBE0, 6 runs (106 atoms): 214 to 506 s each on 16 vCPUs (AMD EPYC, Intel Xeon).", "melt and quench of the insulator on the channel with PET-MAD, 10 runs (220 atoms): 772 to 1,975 s each on 16 vCPUs (AMD EPYC, Intel Xeon).", "r²SCAN relaxation of the stack in our DFT code, 10 runs (220 atoms): 155 to 666 s each on 16 vCPUs (AMD EPYC, Intel Xeon)."]}